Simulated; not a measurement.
{"formula": "BaSr3Ti4O12", "space_group": "I4mm", "property": "point defect", "of": {"defect": "O vacancy", "site": ["O", "8c", 0.2472, 0.2472, 0.5089]}, "method": {"name": "r²SCAN supercell at one k-point, searched from several starting structures in PBEsol, corrected for its size, and set against HSE06's band edges", "program": "VASP 6.6.1, with our DFT code for the band edges and the permittivity, and pydefect 0.10.1 for the correction", "known_error": "Seven anion vacancies' levels were 0.6 eV from measured ones on average; formation energies were 0.5 eV off for Schottky and Frenkel pairs, nearly all in halides, and a like calculation of neutral oxygen vacancies was 0.8 eV off."}, "notes": ["An element's sites are numbered in the order in which the structure lists them. In such a compound of Ti, HSE06's gap may be too wide as well as too narrow, and the levels' depths err with it. The edges' error also passes into the formation energies of charged states, and of those with a shallow or localised carrier.", "The remaining notes are on the crystal's structure and ground state.", "The gap in r²SCAN is typically 20 to 30% too narrow, by our tests."], "caution": "Some of these results are doubtful; see the notes after them.", "values": {"host_band_gap_eV": 3.34, "stable_charges": [2, 1], "further_charges_may_be_stable": true, "transition_levels": [{"charges": "+2/+1", "above_valence_band_eV": null, "below_conduction_band_eV": null}], "formation_energy_with_fermi_level_at_valence_band_top_eV": {"+2": -6.21, "+1": null}, "formation_energy_with_fermi_level_in_mid_gap_eV": -2.87, "growth_for_these_energies": {"favours_the_defect": "most", "chemical_potentials_from_elements_at_0_K_eV": {"O": -5.39}, "in_equilibrium_with": ["solid BaTiO₃ from the Materials Project", "solid Ti₂O from the Materials Project", "solid Sr₄Ti₃O₁₀ from the Materials Project"]}, "opposite_growth": {"chemical_potentials_from_elements_at_0_K_eV": {"O": -1.1}, "in_equilibrium_with": ["O₂ gas at 1000 K and 1 bar"], "adds_to_formation_energy_eV": 4.29}, "unpaired_electrons": {"+2": 0, "+1": 1}}, "structure": {"cell": {"a": 7.844, "c": 7.927}, "sites": [["Ba", "2a", 0, 0, 0.0004], ["Sr", "2a", 0, 0, 0.4955], ["Sr", "4b", 0, 0.5, 0.4962], ["Ti", "8c", 0.2497, 0.2497, 0.744], ["O", "8c", 0.2472, 0.2472, 0.5089], ["O", "8d", 0.2512, 0, 0.2589], ["O", "8d", 0.2527, 0, 0.7565]], "relaxed_in": "r²SCAN", "starting_structure": "an ordered model of a disordered alloy, made by putting other elements into a structure from the Materials Project or the Crystallography Open Database and relaxing it with the learned potential PET-OMat"}, "ground_state": {"method": "r²SCAN", "program": "our DFT code", "energy_above_hull_meV_per_atom": 5, "magnetic_order": "none"}, "notes_on_the_results": {"notes": ["By its imaginary polar vibration the perfect crystal would distort at 0 K, and these numbers are for the undistorted form.", "Charges from +2 to 0 were calculated, in a supercell of 80 atoms whose images lie 11.1 Å apart. There, at one mean-value k-point, away from Γ, VASP relaxed 18 defect structures with PBEsol, and then, with r²SCAN, the best at each charge that the defect held. A relaxation stops, often at its first step in the second functional, once it is predicted to gain under 4 meV more in the first or 8 meV in the second, and that gain is counted. One that runs out of steps may have up to 50 meV left. The size correction (after Kumagai and Oba) uses a static permittivity taken as 54 to over 200 by axis. In our DFT code's perturbation theory with r²SCAN a polar vibration is imaginary, at 67i cm⁻¹, so the crystal has no static permittivity of its own, and that vibration is taken as real and very soft. Each of three sites of O had its own search through the charges. The numbers here are for the site O1, on which the defect costs least in r²SCAN, to within 0.1 eV, in mid-gap.", "Aligned by the mean electrostatic potential, HSE06's valence-band top lies 0.70 eV below r²SCAN's, and its conduction-band bottom 0.41 eV above r²SCAN's, whose gap is 2.24 eV with the supercell's settings. Unless it is said below, a deep level stays put while those edges move, so its depth changes by that edge's shift.", "With r²SCAN, VASP also ran the states that are stable or nearly so in a larger supercell, of 160 atoms whose images lie 13.6 Å apart, but at a charge of +1, a carrier that was held in the first cell didn't stay localised there. So they all keep the first cell's energies, of which that state's is less sure than usual.", "It isn't known whether the defect can turn negative.", "At a charge of +2, its 2 nearest Ti (at first 1.86 to 2.10 Å away) move about 0.2 Å outwards. At a charge of +1 the defect has the localised electron. 26% of its orbital is on one Ti, with 55% in all on five more Ti, up to 5.5 Å away. The first Ti's 6 bonds to O, of 1.90 to 2.05 Å, change by between −0.01 and +0.04 Å. Farther out, five O at 4.40 to 5.95 Å move most, by 0.05 Å.", "These energies put the crystal 5 meV per atom above its competing phases of other formulas, which is within the functional's error, so it is taken as level with them, which narrows the chemical potentials' range or fixes them.", "The following capture's numbers are only for information, and aren't settled, since the energy of one of its two charges isn't. At a charge of +1 the defect can capture a hole from the valence-band top, which frees 3.18 eV. The atoms then move, by 1.1 amu^½ Å in mass-weighted distance, and give 0.41 eV to phonons, so the emission peaks at 2.77 eV. Of that relaxation, 0.32 eV is the correction for the cell's size, mostly for the ions' polarisation beyond it. The motion and its forces are only those within the cell. By the forces that set off that motion, the phonons' mean energy is 70 meV, and so the Huang–Rhys factor is 5.9. That makes the band 0.40 eV wide at half its height in the cold, and 0.43 eV at 300 K. The two states' parabolas cross 4.7 eV up, which is the classical barrier to capture without light. Any error in HSE06's gap passes into these energies.", "The levels on the other sites are only for information, and are from r²SCAN's energies, counted from HSE06's valence-band top. On O2 it costs 0.02 eV more in mid-gap, and has (+2/+1) at 3.23 eV; (+1/0) not settled. On O3 it costs 0.07 eV more in mid-gap, and has (+2/+1) at 3.24 eV; (+1/0) not settled. So a lower state on another site may have been missed.", "At a charge of +1 the electron is loosely trapped. In our tests such ones came out up to 1.1 eV deeper than in HSE06, so that charge's energy and levels aren't settled. Whether a charge more negative than +1 is stable isn't known, since that turns on an energy that this method can't give.", "These numbers aren't settled, and are only for information. With the Fermi level at the valence-band top, the formation energy came out at −3.04 eV at a charge of +1 and 0.31 eV or less at 0. A bound isn't a run's energy, but that of the next charge with a weakly bound carrier added. A localised carrier's energy is from an orbital of the distorted cell without it, and moves with its band edge from r²SCAN to HSE06. Counted from the valence-band top, the runs put the level (+2/+1) at 3.18 eV.", "O₂ is taken as no richer than at 1000 K and 1 bar, and all else is at 0 K. With the Fermi level less than 3.11 eV above the valence-band top its energy is below zero, so it would form until it had pushed the Fermi level back.", "Another form of this crystal is 1 meV per atom lower, so this one may be unstable to a distortion that this supercell can't hold."]}, "run_times": {"this_property": ["Our DFT code, r²SCAN single point, 2 runs (20 atoms): 15 s (32 k-points) and 28 s (192 k-points) on 4 vCPUs (AMD EPYC).", "Our DFT code, HSE06 single point (20 atoms, 32 k-points): 29 s on 16 vCPUs (AMD EPYC).", "Our DFT code, r²SCAN single point with band energies (20 atoms, 5×5×5 k-mesh, bands at 4 k-points): 25 s on 4 vCPUs (AMD EPYC).", "Our DFT code, r²SCAN DFPT Γ-point phonons, permittivity and Born charges with their ground state (20 atoms, 4×4×4 k-mesh, further k-points of its own for the field's response): 5 s on one H100 GPU.", "pydefect, finite-size charge corrections, 25 runs: 2 to 3 s each on 4 vCPUs, summing to 59 s.", "Its runs, timed or not, include those on the perfect crystal, and any on an element, but not those behind its hull of competing phases."]}}